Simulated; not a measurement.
{"step": "Mo(N(CH3)2)4* → Mo(CH3NCH2)(N(CH3)2)3* + H*", "covered_by": "O*, 18 in the cell, or 10.8 a nm²", "face": "Mo(321)", "about": "Part of a network of reactions for the thermal atomic layer deposition of Mo on itself. The slab was cut from the crystal at rev-vdW-DF2's lattice (a = 3.149 Å), and is 8.2 Å thick, with its lowest 45% of atoms held. It has narrow (110) terraces, between close-packed steps. In rev-vdW-DF2's tests of this slab with Cl, CO and an adatom, a finer k-mesh than the energies' moved an energy of adsorption by up to 0.02 eV (0.9%), a wider cell (where the site was the same) by 0.010 eV (0.5%), and more held layers by 0.007 eV (0.4%), where the percentages are of those energies' mean size.", "method": "Plane-wave PAW DFT in our DFT code. rev-vdW-DF2 made the structures and vibrations, from starts that learned potentials proposed, and r²SCAN+rVV10, optB88-vdW and RPBE are single points on those structures. optB88-vdW is close kin to rev-vdW-DF2, so their agreement shows little. RPBE has no dispersion, so it binds large fragments too weakly, to the slab and to each other. A star marks what is adsorbed. Energies are electronic, with no zero-point energy unless they say so. PET-MAD ran with D3 dispersion. The slab is Mo99, with its lowest 45 atoms held, in a cell of 1.67 nm² by 27.5 Å, with a dipole correction. Its k-mesh is 2×2 shifted for structures and 2×2 shifted for energies, which are extrapolated from a Gaussian smearing of 0.2 eV. Each energy had a search for lower electronic states. rev-vdW-DF2's also tested for a magnet, and the other methods have spin only where it found one. In a bond or a structure the slab's atoms are marked (s) and the layer's (l), and z is from the slab's highest atom under the layer alone. Atoms count as bonded within 1.22 times the sum of their covalent radii plus 0.1 Å, and hollows of different stacking aren't told apart. Wavenumbers are with the slab held still, so by the reduced mass the stretch of a bond to one of its atoms is too low, by up to about half where that atom is much the lighter. The layer is held still too, so the stretch of a heavy atom's bond to one of its light atoms can be several times too low. The layer's copies are spectators, and whatever the equation names is added to them. Every structure has that same count, which stay whole on the slab but are arranged anew, and its energy is taken against the layer alone, as its own search arranged it, which needn't be the lowest way. What is added can squeeze the spectators into the rest of a small cell, which can cost more than on a wide face at this coverage. Only a metal atom that is added, bare or in a complex, may bond to spectators, and not if one of its ligands is their like. Any other bond to one counts as another species, and so as another step. Whether such a layer would form, or last at a process's temperature, isn't tested here. Each reactant and product is at its lowest found, in a cell of its own with the whole layer. But Mo(N(CH3)2)4* was sought by landing the free molecule, so a lower form may lie behind a barrier. A path may pass through such a form, and the values still count from the given one.", "the_layer_alone_in_rev-vdW-DF2": {"copies_by_their_bonds": {"O to 3 Mo": 18}}, "search": "The learned potential PET-MAD began 18 scans and 40 guesses with the bonds half made, tried tops in 112 further arrangements of the spectators, and refined the lowest. A further search put DFT's top on the clean face among the spectators. Another search began from a low pose of Mo(N(CH3)2)4* that DFT had relaxed. DFT tried only the lowest few paths, and a lower one may exist. Moves between sites, of the spectators too, are taken to be faster than the step.", "known_errors": ["Against 15 barriers of small molecules on Ru, Rh, Ir and NiAl, derived from measurements (three are those of functionals that match molecular beams, one of them RPBE), the mean absolute error was 0.41 eV (46% of the mean size) in rev-vdW-DF2, 0.50 (55%) in r²SCAN+rVV10, 0.35 (39%) in optB88-vdW and 0.16 (18%) in RPBE. On average rev-vdW-DF2 put the 7 from the gas 0.56 eV (77%) too low, the 5 splittings on the surface 0.29 eV (31%) too low and the 3 recombinations 0.28 eV (22%) too high. In rev-vdW-DF2, 29 differences between them of over 0.2 eV (0.87 on average) were 58% off, and 86% had the right sign. So rev-vdW-DF2 missed our pass mark (0.2 eV and 25%, with differences under 50% off and 85% right in sign). RPBE met it. Trends between faces are barely tested. No measured case had a halogen, a precursor or a large ligand, or was on Mo or a silicide.", "In all 26 whole reactions that were checked against tabulated enthalpies (of metal halides, carbonyls and RuO₄), all four methods put the way from the gaseous precursor to the film too far uphill, by a mean 1.6 to 1.9 eV a molecule (47% to 57% of the mean size). Their spread doesn't show this error, and how it's shared among the steps is unknown.", "That check is of clean faces. Among spectators only two values were checked, water's binding among O on Ru and CO's barrier to burning among O on Rh (with 0.44 of a layer, against the measured 0.5), and the mean absolute error was 0.18 eV (20% of the mean size) in rev-vdW-DF2, 0.33 (37%) in r²SCAN+rVV10, 0.18 (21%) in optB88-vdW and 0.27 (30%) in RPBE. These are too few for a pass.", "A lower arrangement may exist. A fragment that is no step's reactant has seldom had such a start.", "Of 161 random states and tops on covered faces, a search twice as long from another seed found one lower by over 0.1 eV for 29 (18%), by 1.12 eV at most, and only a higher one for 25. It found one for 1 of the 2 that had none.", "In 14 random cases with no spin in the narrower cells, VASP's r²SCAN+rVV10 gave the saddles' heights over their two ends within 0.008 eV of this program's on average (1.0% of their mean size), and 0.04 eV at worst."], "outcome": "The top is a saddle that was converged on DFT's forces, with a negative curvature along its mode. DFT relaxations from its two sides gave the structures before and after it. Those could stop at 0.05 eV/Å, so either may be a shelf and no true minimum.", "top_above_the_reactants_eV": {"covered": {"rev-vdW-DF2": 0.5, "r²SCAN+rVV10": 0.54, "optB88-vdW": 0.65, "RPBE": 0.72, "range": "0.22 eV, 37% of their mean size (0.15 eV without RPBE)"}, "clean": {"rev-vdW-DF2": 0.48, "r²SCAN+rVV10": 0.54, "optB88-vdW": 0.52, "RPBE": 0.57}}, "top_above_the_free_molecule_eV": {"covered": {"rev-vdW-DF2": -2.73, "r²SCAN+rVV10": -2.97, "optB88-vdW": -2.95, "RPBE": 0.81, "range": "3.78 eV, 160% of their mean size (0.24 eV without RPBE)", "signs": "differ, but only by RPBE's"}, "clean": {"rev-vdW-DF2": -3.83, "r²SCAN+rVV10": -4.27, "optB88-vdW": -3.74, "RPBE": -0.37}}, "rise_of_the_top_from_the_clean_face_eV": {"rev-vdW-DF2": 1.1, "r²SCAN+rVV10": 1.3, "optB88-vdW": 0.79, "RPBE": 1.18, "range": "0.51 eV, 47% of their mean size (0.51 eV without RPBE)", "signs": "agree"}, "entrance": "PET-MAD pressed the molecule through the layer onto the slab and lifted it off in several ways, and DFT relaxed only the highest point of the lowest one or two, with the height of its centre held and springs that keep its bonds from stretching far, which can raise it. A point whose layer then moved by over 0.8 Å is passed over, so the easiest way in may be lower. It lay 3.4 Å from the slab, and at -1.48 eV against the free molecule in rev-vdW-DF2. So no clear barrier over the gas was seen, but the potential may hide one further in.", "rates": {"about": "By transition-state theory, at kT/h over the highest in free energy of the top and the two sides, with no tunnelling, diffusion or count of equivalent paths. Where two fragments meet, a constant is per site, and is to be multiplied by both coverages. The adsorbate's atoms vibrate harmonically on a rigid slab, with imaginary modes and those under 50 cm⁻¹ raised to that, which understates the entropy of what is loosely bound. They leave out the layer's own vibrations and the entropy of its arrangements. The products apart have no energy here, so no rise to them is counted.", "°C": [200, 300, 400], "forward": {"rev-vdW-DF2_zero_point_change_to_the_top_eV": -0.17, "rev-vdW-DF2_prefactor_over_the_top_at_300_°C_per_s": "3.1e+12", "log10_rate_constant_per_s": {"rev-vdW-DF2": [8.9, 9.6, 10.1], "r²SCAN+rVV10": [8.5, 9.2, 9.8], "optB88-vdW": [7.3, 8.2, 8.9], "RPBE": [6.5, 7.6, 8.4], "range": [2.4, 2.0, 1.7], "range_without_RPBE": [1.6, 1.4, 1.2]}}, "from_the_gas": {"about": "Of an ideal gas that is trapped at every collision, and then either leaves or takes this step, on 15 sites a nm². It assumes a free way to where the path begins, which may be a ready hole in the layer, so the real chance may be orders of magnitude lower.", "collisions_per_site_and_s_at_10_Pa": [4900.0, 4400.0, 4100.0], "log10_chance_per_collision_if_the_way_in_is_free": {"rev-vdW-DF2": [0.0, 0.0, 0.0], "r²SCAN+rVV10": [0.0, 0.0, 0.0], "optB88-vdW": [0.0, 0.0, 0.0], "RPBE": [-18.6, -17.0, -15.9], "range": [18.6, 17.0, 15.9], "range_without_RPBE": [0.0, 0.0, 0.0]}}}, "in_rev-vdW-DF2": {"apart": {"Mo(N(CH3)2)4*": "Mo to 3 Mo; N to 1 Mo (×3)"}, "along_the_path": {"before": {"eV_against_the_top_on_the_structures_mesh": -0.48, "parting_C29–H32_Å": 1.1, "bonded": "Mo to 3 Mo; N to 1 Mo (×3)"}, "top": {"eV_against_the_top_on_the_structures_mesh": 0.0, "parting_C29–H32_Å": 1.49, "bonded": "Mo to 3 Mo; N to 1 Mo (×3); C to 1 Mo; H to 1 Mo"}, "after": {"eV_against_the_top_on_the_structures_mesh": -0.41, "parting_C29–H32_Å": 2.29, "bonded": "Mo to 3 Mo; N to 1 Mo (×3); C to 1 Mo; H to 3 Mo"}}, "at_the_top": {"bonds_to_the_slab_Å": {"Mo1–Mo(s)": [2.7, 2.76, 3.16], "N6–Mo(s)": [2.22], "N24–Mo(s)": [2.22], "C29–Mo(s)": [2.28], "H32–Mo(s)": [1.86], "N33–Mo(s)": [2.14]}, "own_bonds_Å": {"Mo1–N6": 2.05, "C2–N6": 1.49, "N6–C7": 1.48, "Mo1–N15": 2.03, "C11–N15": 1.46, "N15–C16": 1.45, "Mo1–N24": 2.1, "C20–N24": 1.48, "N24–C25": 1.48, "Mo1–N33": 2.08, "C29–N33": 1.43, "N33–C34": 1.48}, "bader_charge_e": -0.11, "bader_charges_e": {"Mo1": 1.46, "C2": 0.24, "N6": -1.08, "C7": 0.27, "C11": 0.33, "N15": -1.04, "C16": 0.34, "C20": 0.29, "N24": -1.08, "C25": 0.28, "C29": 0.16, "N33": -1.11, "C34": 0.29}, "work_function_eV": {"the_layer_alone": 5.27, "with_it": 3.89}, "wavenumbers_cm-1": "947i 58 63 70 96 105 123 134 146 151 161 176 204 209 218 224 235 240 248 256 264 268 274 281 296 306 314 324 330 341 367 407 450 470 506 510 519 540 550 563 862 869 891 920 940 982 992 1028 1035 1043 1050 1051 1075 1078 1084 1091 1098 1108 1117 1129 1158 1180 1186 1189 1214 1366 1378 1386 1391 1396 1400 1403 1407 1413 1413 1418 1420 1424 1428 1432 1437 1440 1443 1444 1450 1453 1459 1479 2856 2860 2869 2887 2893 2896 2905 2923 2960 2961 2961 2966 2968 2982 3009 3023 3029 3034 3036 3036 3052 3057 3066", "to_the_nearest_spectators_Å": ["H35–O(l) 2.22", "H3–O(l) 2.27", "H28–O(l) 2.27"], "structure_Å": "Mo1 0.00 0.00 2.24; C2 -0.18 -2.95 2.38; H3 0.24 -3.93 2.10; H4 -0.22 -2.88 3.48; H5 -1.19 -2.88 1.97; N6 0.70 -1.88 1.83; C7 2.07 -2.11 2.33; H8 2.07 -2.23 3.43; H9 2.47 -3.05 1.90; H10 2.75 -1.30 2.03; C11 0.76 -0.19 5.15; H12 0.34 -0.89 5.90; H13 1.21 0.65 5.71; H14 1.57 -0.71 4.63; N15 -0.28 0.26 4.23; C16 -1.23 1.09 4.94; H17 -1.76 0.52 5.74; H18 -0.72 1.93 5.45; H19 -1.98 1.52 4.27; C20 0.45 3.03 2.62; H21 0.37 2.99 3.71; H22 1.07 3.89 2.32; H23 -0.54 3.19 2.18; N24 1.09 1.79 2.11; C25 2.34 1.61 2.86; H26 2.15 1.69 3.94; H27 3.07 2.40 2.59; H28 2.84 0.66 2.62; C29 -2.67 1.30 1.66; H30 -3.76 1.32 1.77; H31 -2.20 2.24 1.98; H32 -2.68 1.61 0.20; N33 -2.07 0.08 2.14; C34 -2.91 -0.78 3.00; H35 -3.96 -0.67 2.71; H36 -2.80 -0.50 4.05; H37 -2.64 -1.83 2.87; Mo(s) 0.54 -1.68 -0.38; Mo(s) -1.66 0.06 0.03; Mo(s) 0.52 1.41 -0.01; O(l) -5.32 -1.70 1.29; O(l) 1.09 -5.90 1.36; O(l) 3.75 0.79 0.54"}}, "doubts": ["Some of these results are doubtful; see the notes after them."], "notes_on_the_results": {"doubts": ["In rev-vdW-DF2 1 of 4 starts of Mo(N(CH3)2)4* on the clean face didn't stay as they were. The lowest of those became Mo(N(CH3)2)2* + 2 N(CH3)2*, 1.67 eV below the given state, which may be short-lived."]}, "run_times": ["a search for a fragment's layers with the learned potential PET-MAD (139 atoms): 3,742 s on 16 vCPUs (AMD EPYC).", "anneals by molecular dynamics, and relaxations with a learned potential, and not DFT (117 atoms): 138 s on one shared H100.", "relaxations with a learned potential, and not DFT (117 atoms): 1 s on one shared H100.", "rev-vdW-DF2 relaxation of a slab in our DFT code, 5 runs (117 atoms): 170 to 453 s each on 16 vCPUs (AMD EPYC, Intel Xeon).", "rev-vdW-DF2 single point on a slab in our DFT code, with a search for lower electronic states, 4 runs (117 to 154 atoms): 123 to 972 s each on 16 vCPUs (AMD EPYC, Intel Xeon).", "a search for a fragment's poses with the learned potential PET-MAD (136 atoms): 3,778 s on 16 vCPUs (Intel Xeon).", "a search for a step's saddles with the learned potential PET-MAD, 4 runs (136 to 154 atoms): 1,076 to 4,266 s each on 16 vCPUs (AMD EPYC, Intel Xeon).", "a search for a fragment's poses among spectators with the learned potential PET-MAD (154 atoms): 3,132 s on 16 vCPUs (Intel Xeon).", "rev-vdW-DF2 search for a saddle and its ends in our DFT code, with the learned potential PET-MAD choosing the steps, 4 runs (154 atoms): 1,231 to 2,708 s each on 16 vCPUs (AMD EPYC, Intel Xeon).", "r²SCAN+rVV10 single point on a slab in our DFT code, with a search for lower electronic states, 2 runs (117 to 154 atoms): 414 to 620 s each on 16 vCPUs (AMD EPYC, Intel Xeon).", "optB88-vdW single point on a slab in our DFT code, with a search for lower electronic states, 2 runs (117 to 154 atoms): 109 to 361 s each on 16 vCPUs (Intel Xeon).", "RPBE single point on a slab in our DFT code, with a search for lower electronic states, 2 runs (117 to 154 atoms): 69 to 82 s each on 16 vCPUs (AMD EPYC).", "rev-vdW-DF2 force constants of an adsorbate by finite differences in our DFT code, 7 runs (154 atoms): 1,242 to 4,228 s each on 16 vCPUs (AMD EPYC, Intel Xeon)."]}